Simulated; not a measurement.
{"formula": "FeAuSn2", "space_group": "P-3m1", "property": "Mössbauer parameters", "of": {"nucleus": "197Au"}, "method": {"name": "r²SCAN", "program": "dft", "known_error": "Those of linear gold(I) were 11 to 38% too small, and those of square-planar gold(III) up to 1.9 mm/s off, most of all where the measured one is near zero. These runs use the DFT code's usual PAW data, as the ground state did."}, "notes": ["The hyperfine field rests on the calculated magnetic order, leaves out its orbital and dipolar parts, which can be as large, and isn't given as a value. It has hardly been tested at this nucleus, and may be several times off.", "Spin–orbit coupling is left out, which can move the gradients at and beside Au and Sn. In our tests it moved some heavy elements' by next to nothing, and Bi's in Bi₂Se₃ by over half.", "The gradients are those of the magnetic state, whose order, uneven filling of the orbitals or slight distortion can give a site a gradient or an asymmetry that the structure's symmetry forbids.", "The line was fitted to shifts from −1.47 to +2.45 mm/s, so one outside that range may be further off.", "The remaining notes are on the crystal's structure and ground state.", "r²SCAN puts the magnetic metals Cr, Fe and Co too low in energy beside many of their compounds, so one that has been made can seem unstable, most of all where that element is among its competing phases. r²SCAN puts grey tin, the reference for Sn, about 0.1 eV per atom too far below white tin, the metal (against the real difference in Mehl et al., arXiv:2010.07168). So a metal's formation energy can be about 0.1 eV too high for each Sn atom, as our fit to measured intermetallics also finds, with a wide scatter. That changes its energy above the hull only where elemental Sn is a competing phase.", "A non-collinear magnetic order, of which none was calculated, may be lower.", "r²SCAN can give a metal moments that are too large, or that the real one lacks, and can choose the wrong order."], "caution": "The crystal's structure or ground state is in some doubt; see the notes after the results.", "values": {"sites": {"Au": {"isomer_shift_mm_per_s": null, "quadrupole_splitting_mm_per_s": -2.31, "Vzz_1e21_V_per_m2": -21.7, "asymmetry": 0.1, "Vzz_axis": "along c (towards a neighbouring Fe)", "contact_hyperfine_field_T": null}}}, "structure": {"cell": {"a": 4.253, "c": 5.281}, "sites": [["Fe", "1a", 0, 0, 0], ["Au", "1b", 0, 0, 0.5], ["Sn", "2d", "1/3", "2/3", 0.2222]], "relaxed_in": "r²SCAN", "starting_structure": "a guess, made by putting other elements into another crystal's structure, and relaxing or resizing it with learned potentials"}, "ground_state": {"method": "r²SCAN", "program": "dft", "energy_above_hull_meV_per_atom": 94, "magnetic_order": "antiferromagnetic"}, "notes_on_the_results": {"notes": ["The parameters are for atoms at rest. Velocities are for the γ ray of 77.3 keV. The splitting has the sign of eQVzz, for the ground level's tabulated quadrupole moment Q of +547 mb (Stone, IAEA, INDC(NDS)-0833, 2021).", "At Au the isomer shift comes out as +3.27 mm/s.", "At Au the calculation gives a contact hyperfine field of size 82.8 T.", "By Löwdin's projections in the DFT code, Au's d orbitals hold 9.58 electrons, and dxy + dx²−y² − (dxz + dyz)/2 − dz² is +0.04, with z along the axis of Vzz. These counts move charge from anions to cations, so they compare only between sites with like neighbours, and to about 0.03 electron. A positive imbalance makes Vzz more positive, but uneven p orbitals, which aren't counted, often outweigh it.", "The isomer shift is against a source in Pt, from the density at the nucleus by a straight line that is fitted to the measured shifts of 12 sites. It misses those by nearly a fifth of their range, so the shift isn't given as a value.", "The remaining notes are on the crystal's structure and ground state.", "In its magnetic order, a distortion strains the crystal by up to 0.9% and shifts atoms by up to 0.02 Å, which is averaged out in the structure that is given."]}, "run_times": {"this_property": ["r²SCAN single point with electric field gradients (8 atoms, 2,340 k-points, spin-polarised): 2.1 min on 16 vCPUs (Intel Xeon).", "r²SCAN single point with electric field gradients on a coarser k-mesh as a check (8 atoms, 1,120 k-points, spin-polarised): 1.7 min on 16 vCPUs (Intel Xeon).", "r²SCAN single point (8 atoms, 1,664 k-points, spin-polarised): 2.1 min on 16 vCPUs (Intel Xeon).", "Together these used 95 vCPU-minutes."]}}